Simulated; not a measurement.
{"formula": "PdPt3Ga", "space_group": "Cmcm", "property": "relaxed structure and formation energy", "method": {"name": "r²SCAN", "program": "our DFT code", "known_error": "On alloys and other crystals with few anions or none in our tests, it missed measured formation enthalpies by 0.05 eV per atom and volumes by 1.5% on average. Its competing phases and elements may have used any of our builds. Put on one zero, their energies agreed within 0.13 meV per atom in nine of ten, but about one magnetic run in fifty ended in another state."}, "notes": ["A learned potential took the relaxation's first steps, and DFT finished it. No distortion of lower symmetry was looked for, except any that an order of spins or orbitals brings, so the crystal may be unstable against one.", "The values with spin–orbit coupling rest on a further run, with no atom moved. All the others leave it out. In our tests on six compounds, our DFT code and VASP differed by 0.01 eV per atom on average in the coupling's effect on the formation energy.", "The hull is built from a list of measured and predicted phases of these elements, in the same method. Most of those were relaxed by a learned potential and then loosely by DFT, which in a few left the potential's cell as it was.", "In our tests the cohesive energies of 22 transition metals missed by 0.4 eV per atom on average, and a compound carries its elements' errors in proportion.", "The states at the Fermi level are averaged over about 0.1 eV.", "A label such as Pt1 counts that element's sites, in the structure's order.", "The formation energy is relative to fcc Pd (ferromagnetic in r²SCAN, unlike the real metal; the moments lower that metal by about 10 meV per Pd atom), fcc Pt and α-Ga.", "Our list of phases has no other structure of this formula, so none was compared."], "structure": {"cell": {"a": 4.012, "b": 19.141, "c": 3.888}, "sites": [["Pd", "4c", 0, 0.1516, 0.25], ["Pt", "4c", 0, 0.5545, 0.25], ["Pt", "4c", 0, 0.7477, 0.25], ["Pt", "4c", 0, 0.9492, 0.25], ["Ga", "4c", 0, 0.3512, 0.25]], "relaxed_in": "r²SCAN", "before_relaxation": {"source": "a calculated one from the Alexandria database", "space_group": "Cmcm", "cell": {"a": 4.054, "b": 19.308, "c": 3.924}, "sites": [["Pd", "4c", 0, 0.1516, 0.25], ["Pt", "4c", 0, 0.5544, 0.25], ["Pt", "4c", 0, 0.7475, 0.25], ["Pt", "4c", 0, 0.9496, 0.25], ["Ga", "4c", 0, 0.3515, 0.25]]}}, "values": {"formation_energy_eV_per_atom": -0.357, "energy_above_hull_meV_per_atom": 38, "cohesive_energy_eV_per_atom": 5.15, "band_gap_eV": 0.0, "states_at_fermi_level_per_eV_per_atom": 0.71, "unenhanced_sommerfeld_coefficient_mJ_per_K2_per_mol_of_atoms": 1.68, "density_g_per_cm3": 16.94, "volume_Å3_per_atom": 14.93, "magnetic_order": "none", "formation_energy_with_spin_orbit_eV_per_atom": -0.338, "band_gap_with_spin_orbit_eV": 0.0, "states_at_fermi_level_with_spin_orbit_per_eV_per_atom": 0.68, "dimensions_of_bonding": 3, "is_polar": false, "nearest_neighbours_Å": {"Pt–Ga": 2.65, "Pd–Pt": 2.72}, "neighbours": {"Pd": "8 Pt (2 at 2.72, 2 at 2.73 and 4 at 2.74 Å) and 4 Ga at 2.79 Å [cuboctahedron]", "Pt1": "2 Ga at 2.65 Å, 2 Pd at 2.73 Å and 8 Pt (4 at 2.79, 2 at 2.84 and 2 at 2.85 Å) [cuboctahedron]", "Pt2": "4 Ga (2 at 2.71 and 2 at 2.82 Å), 4 Pd (2 at 2.72 and 2 at 2.74 Å) and 4 Pt at 2.79 Å [cuboctahedron]", "Pt3": "2 Pd at 2.74 Å, 2 Ga at 2.75 Å and 8 Pt (2 at 2.75, 4 at 2.79 and 2 at 2.84 Å) [cuboctahedron]", "Ga": "8 Pt at 2.65 to 2.82 Å and 4 Pd at 2.79 Å [cuboctahedron]"}, "shortest_distances_of_other_pairs_Å": {"Pd–Pd": 3.89, "Ga–Ga": 3.89}, "lowest_mixture_of_other_formulas": [{"formula": "Pt3Ga", "space_group": "P4/mbm", "share_of_atoms": 0.618, "formation_energy_eV_per_atom": -0.48, "structure_is_from": "the Materials Project"}, {"formula": "Pd3Pt5", "space_group": "R-3m", "share_of_atoms": 0.218, "formation_energy_eV_per_atom": -0.036, "structure_is_from": "Alexandria"}, {"formula": "Pd13Ga5", "space_group": "C2/m", "share_of_atoms": 0.164, "formation_energy_eV_per_atom": -0.558, "structure_is_from": "the Materials Project"}], "energy_above_that_mixture_meV_per_atom": 38}, "notes_on_the_results": {"notes": ["No lower state came from starting with parallel or opposed spins."]}, "run_times": {"relaxation_and_ground_state": ["The learned potential PET-MAD, first guess at the structure, which DFT may not use (10 atoms): 13 s on 4 vCPUs (Intel Xeon).", "Our DFT code, r²SCAN single point, 9 runs (10 atoms): from 7 s (224 k-points, light settings) to 27 s (224 k-points, spin-polarised, light settings) on 4 vCPUs (AMD EPYC), summing to 2.2 min.", "Our DFT code, r²SCAN single point, 4 runs (20 atoms, spin-polarised, light settings): from 15 s (112 k-points) to 22 s (120 k-points) on 16 vCPUs, summing to 80 s.", "Our DFT code, r²SCAN relaxation, 2 runs (10 atoms, 5 steps): 7 s (270 k-points) and 23 s (640 k-points) on 16 vCPUs.", "Our DFT code, r²SCAN single point with band energies (10 atoms, 280 k-points, bands at 270 k-points): 9 s on 16 vCPUs (AMD EPYC).", "Our DFT code, r²SCAN single point with density of states (10 atoms, 160 k-points, 1,280-point k-mesh for the density of states): 8 s on 16 vCPUs (AMD EPYC).", "Our DFT code, r²SCAN+SOC single point with density of states (10 atoms, 160 k-points, 1,280-point k-mesh for the density of states): 53 s on 16 vCPUs (Intel Xeon).", "Together these used 58 vCPU-minutes."]}}